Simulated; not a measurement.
{"formula": "TiVGe", "space_group": "I4/mmm", "property": "plasma frequency and Fermi velocity", "method": {"name": "r²SCAN", "program": "The DFT code and BoltzTraP2 26.3.1", "known_error": "In our tests on 28 metals, its plasma frequencies missed the measured ones by 13% in the median and were mostly too high, most of all in the magnets Fe and FeSn, at 1.7 and 2.6 times the measured."}, "notes": ["BoltzTraP2 interpolated the bands from 128 irreducible k-points. The sums over the Fermi surface are at 300 K, without spin–orbit coupling. The plasma frequency is Drude's, unscreened. All electrons are taken to have one mean free path λ, which isn't calculated. Correlations that make electrons heavier are left out.", "These are the figures of the magnetic order that is given, and can change much with that order."], "caution": "The crystal's structure or ground state is in some doubt; see the notes after the results.", "structure": {"cell": {"a": 3.597, "c": 13.961}, "sites": [["Ti", "4e", 0, 0, 0.1762], ["V", "4c", 0, 0.5, 0], ["Ge", "4e", 0, 0, 0.3644]], "relaxed_in": "r²SCAN", "starting_structure": "a calculated one from the Open Quantum Materials Database"}, "values": {"plasma_frequency_eV": 3.34, "rms_fermi_velocity_1e5_m_per_s": 3.82, "resistivity_times_mean_free_path_1e-16_ohm_m2": 17.5, "lowest_plasma_frequency_eV": 2.52, "highest_plasma_frequency_eV": 3.68, "resistivity_times_mean_free_path_along_best_axis_1e-16_ohm_m2": 14.8, "resistivity_times_mean_free_path_along_worst_axis_1e-16_ohm_m2": 27.3}, "ground_state": {"method": "r²SCAN", "program": "dft", "energy_above_hull_meV_per_atom": 0, "magnetic_order": "antiferromagnetic"}, "notes_on_the_results": {"notes": ["The plasma frequency is 3.68 eV in the ab plane and 2.52 along c, with a root mean square of 3.34. On their own k-mesh, these sums have 0.44 states per eV and atom at the Fermi level.", "The resistivity times λ is 14.8 × 10⁻¹⁶ Ω m² in the ab plane and 27.3 along c, with a harmonic mean of 17.5.", "The remaining notes are on the crystal's structure and ground state.", "Only some starts reach its moments, and DFT often gives such a metal moments that the real one lacks, so this one's may not be real."]}, "run_times": {"this_property": ["r²SCAN single point with band energies, 3 runs (12 atoms, 512 k-points, spin-polarised): from 22 s (bands at 56 k-points) to 56 s (bands at 320 k-points) on 16 vCPUs (AMD EPYC), summing to 1.8 min.", "BoltzTraP2, band interpolation and Boltzmann transport, 2 runs (12 atoms, 16 bands): 4 s (56 irreducible k-points) and 4 s (128 irreducible k-points) on 4 vCPUs (AMD EPYC).", "Together these used 29 vCPU-minutes."]}}